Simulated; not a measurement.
{"formula": "Tl4Pa3NbO12", "space_group": "Im-3m", "property": "orbital make-up of the electronic states", "method": {"name": "r²SCAN, with Löwdin's projections of the states", "program": "our DFT code", "known_error": "In our tests on 61 crystals, our DFT code and VASP agreed within 0.05 eV on a centre and 1 point on a share nine times in ten, but another choice of orbitals often changes a share by 10 to 60% of itself, and typically moves a centre by 0.1 eV, or by 0.3 for an early metal's d and 0.7 for a metal's p."}, "notes": ["Our DFT code projects the states on free atoms' orbitals, made orthogonal by Löwdin's method, and our own script averages over energy, so counts and shares are approximate.", "A shell's centre is the mean energy of the middle 80% of its filled states, over all its element's atoms, and its marks are the means around their 10% and 90% points. Its count includes its share of the bonds, so a formally empty shell has one too.", "What a shell has below the lowest energy that is counted, as in the 2s bands of N, O and F, is left out, so its count can be short.", "Energies are from the valence-band top, and states are counted down to −12 eV, or −17 for Tl 6s. A shell may have gaps between its marks, so its centre is a mean and needn't be a level. Weight in a distant band can pull a mark far out, and the centre too.", "In reality the 5f states of Pa are much changed by spin–orbit coupling and by correlation, which are left out, so their figures are only a rough guide.", "The shares of the highest filled and the lowest empty state are means over any states that are degenerate with them. Those within 0.3 eV can differ, since a flatter band nearby can outweigh that state.", "The rest of the states lies in shells that aren't named, such as most elements' outer s, or in no orbital, as between the atoms. Most metals' empty p shells aren't projected on, so their neighbours' counts and shares take in part of that weight.", "The d shell of Pa is wide enough to take in part of the neighbours' states, so its weight in the filled states can be too high.", "These states are calculated without spin–orbit coupling, which would split Tl 6p.", "The remaining notes are on the crystal's structure and ground state.", "Few compounds of Pa have been made, so a missing competing phase is likelier than usual.", "Where empty 5f levels set the gap, that in r²SCAN can be far narrower than a hybrid functional's, and we haven't tested it against measurement.", "With spin–orbit coupling a gap in r²SCAN is usually too narrow, so it needn't be nearer the real one than the gap without."], "values": {"filled_shells": {"Tl 6s": {"electrons_per_atom": 1.8, "centre_eV": -3.06, "lower_mark_eV": -5.5, "upper_mark_eV": -0.6}, "Tl 6p": {"electrons_per_atom": 0.5, "centre_eV": -3.09, "lower_mark_eV": -4.8, "upper_mark_eV": -1.3}, "Pa 6d": {"electrons_per_atom": 1.7, "centre_eV": -4.19, "lower_mark_eV": -5.6, "upper_mark_eV": -2.3}, "Pa 5f": {"electrons_per_atom": 1.5, "centre_eV": -2.52, "lower_mark_eV": -4.1, "upper_mark_eV": -1.3}, "Nb 4d": {"electrons_per_atom": 2.5, "centre_eV": -3.77, "lower_mark_eV": -5.1, "upper_mark_eV": -2.0}, "O 2p": {"electrons_per_atom": 4.7, "centre_eV": -2.59, "lower_mark_eV": -4.7, "upper_mark_eV": -1.0}}, "shares_within_0.3_eV_of_the_valence_band_top_percent": {"O 2p": 63, "Tl 6s": 32, "Pa 5f": 2, "Tl 6p": 1, "Nb 4d": 1, "the rest": 2}, "shares_within_0.3_eV_of_the_conduction_band_bottom_percent": {"Pa 5f": 89, "Nb 4d": 4, "Tl 6p": 4, "O 2p": 1}, "shares_of_the_highest_filled_state_percent": {"O 2p": 65, "Tl 6s": 31, "Pa 5f": 2, "the rest": 2}, "shares_of_the_lowest_empty_state_percent": {"Pa 5f": 93, "Tl 6p": 6}}, "structure": {"cell": {"a": 8.592}, "sites": [["Tl", "8c", 0.25, 0.25, 0.25], ["Pa", "6b", 0, 0.5, 0.5], ["Nb", "2a", 0, 0, 0], ["O", "12d", 0.25, 0, 0.5], ["O", "12e", 0.237, 0, 0]], "relaxed_in": "r²SCAN", "starting_structure": "a calculated one from the Alexandria database"}, "ground_state": {"method": "r²SCAN", "program": "our DFT code", "energy_above_hull_meV_per_atom": 32, "magnetic_order": "none"}, "run_times": {"this_property": ["Our DFT code, r²SCAN single point with density of states (20 atoms, 4×4×4 k-mesh, 9×9×9 k-mesh for the density of states): 27 s on 16 vCPUs (Intel Xeon)."]}}